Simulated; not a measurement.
{"material": "Pt(111) on ZrO₂(110) (polar orthorhombic hafnia structure)", "family": "metal films on oxides and halides", "design": {"metal": "Pt(111)", "substrate": "o-ZrO2(110)"}, "interface": "Pt(111) on ZrO₂(110) (polar orthorhombic hafnia structure)", "metal_structure": "fcc", "model": "A clean film on a clean face, at 0 K. It is strained to a common cell with at least six of its atoms to a layer, and never to a smaller one or a multiple of that, even where the two lattices match, so it usually meets the face at many different sites. The work of adhesion is the work to part them, or twice the metal's surface energy if that is less. The contact angle follows from it by the Young–Dupré equation.", "method": "r²SCAN+rVV10 with PAW at 450 eV, in the DFT code. The learned potential PET-MAD searched for the face's reconstruction and the film's placing, and DFT relaxed the lowest that it found, with the ceramic's lower half held and the film's outer layers rigid. There is no dipole correction. Each material's crystal and surface energy, and an insulator's band edges, were calculated once beforehand, and aren't among this design's timed runs.", "check_against_measurements": {"summary": "The work of adhesion was compared with published wetting, mostly read at second hand (Harding 1970, Ogino 1973, Li 1992, Gladkikh 2015, and others). Nearly all is of liquid drops, whose works were divided by 0.78, the median ratio of the liquids' measured tensions to the calculated surface energies. On 46 pairs, changes were 0.73 J/m² off, against 0.84 for predicting none, but changes of substrate alone were no better than predicting none, and Fe, Co and Ni on silica came out about 1 J/m² too low. So the least change is supported only for a change of metal. A single contact angle, fitted to all pairs, does better, at 0.60. Pairs that reacted in the laboratory were left out, though some are allowed here, such as Ti on MgO. The angle was not scored, and the height and the barrier are unchecked. Three pairs that were found later, on Y₂O₃ and BaTiO₃, were missed by 0.4 to 0.6 J/m², and leave those figures nearly as they are. Only 16 of the listed crystals were compared, so the rest are unchecked, as are films of Sb, Bi and compounds.", "properties": {"work of adhesion": {"bar": "missed, with an error in a change of 0.73 J/m² where at most 0.45 was allowed, and 73% of signs right where 80% were needed", "least_change_taken_as_resolved": "0.8 J/m²"}}, "failed": {"a work of adhesion's change between two substrates": "an error in a change of 0.68 J/m², against a bar of 0.45 and 0.60 for predicting no change"}}, "work_of_adhesion_J_per_m2": 1.63, "work_to_part_J_per_m2": 1.63, "work_to_part_before_sides_relax_J_per_m2": 2.13, "work_to_part_by_PET_MAD_J_per_m2": 1.13, "given_back_as_sides_relax_J_per_m2": {"film": 0.1, "ceramic": 0.4}, "contact_angle_degrees": 103, "metal_surface_energy_J_per_m2": 2.1, "ceramic_surface_energy_mean_of_both_faces_J_per_m2": 1.87, "first_layer_above_highest_ceramic_atom_angstrom": 2.12, "first_layer_to_nearest_ceramic_atom": {"Pt–O": {"least_angstrom": 2.06, "mean_angstrom": 2.68, "film_atoms": 11, "film_atoms_near_the_least": 5, "near_means_within_angstrom": 0.35}, "Pt–Zr": {"least_angstrom": 2.67, "mean_angstrom": 3.09, "film_atoms": 11, "film_atoms_near_the_least": 4, "near_means_within_angstrom": 0.35}}, "in_the_top_angstrom_of_a_cell_of_the_bare_face": "4 O and 2 Zr", "area_angstrom2": 74.3, "film_principal_strains": [0.0349, -0.0219], "angle_as_laid_between_film_shortest_in_plane_bond_and_face_shortest_repeat_degrees": 13.5, "k_mesh": [4, 3, 1], "electron_barrier_with_HSE06_edges_eV": 2.86, "ceramic_HSE06_gap_on_its_mesh_eV": 5.52, "barrier_range_over_the_middle_atoms_eV": 0.46, "barrier_definition": "The bulk's HSE06 conduction edge, lined up on the electrostatic potential at the slab's middle atoms, less the slab's r²SCAN+rVV10 Fermi level. The range is the span of those atoms' line-ups. That span is between single sites of a thin, relaxed slab, and isn't the mean's error. In 173 test designs the innermost atoms alone moved the mean by at most about 0.25 eV.", "bulk_HSE06_and_r2SCAN_edges_seconds_on_16_CPUs": 137, "crystals": ["ZrO₂ is indexed in Pca21, with a = 5.271 Å, b = 5.061 Å, c = 5.084 Å, as DFT relaxed it. It started from the Materials Project's entry mp-556605, which PET-MAD relaxed first."], "structure_relaxed_by_PET_MAD": {"cell_angstrom": [[-7.308, 0.0, 0.0], [0.0, -10.169, 0.0], [0.0, 0.0, 29.514]], "elements": ["O", "O", "O", "O", "O", "O", "Zr", "Zr", "Zr", "Zr", "O", "O", "O", "O", "Zr", "Zr", "Zr", "Zr", "O", "O", "O", "O", "O", "O", "O", "O", "O", "O", "O", "O", "Zr", "Zr", "Zr", "Zr", "O", "O", "O", "O", "Zr", "Zr", "Zr", "Zr", "O", "O", "O", "O", "O", "O", "O", "O", "O", "O", "O", "O", "Zr", "Zr", "Zr", "Zr", "O", "O", "O", "O", "Zr", "Zr", "Zr", "Zr", "O", "O", "O", "O", "O", "O", "Pt", "Pt", "Pt", "Pt", "Pt", "Pt", "Pt", "Pt", "Pt", "Pt", "Pt", "Pt", "Pt", "Pt", "Pt", "Pt", "Pt", "Pt", "Pt", "Pt", "Pt", "Pt", "Pt", "Pt", "Pt", "Pt", "Pt", "Pt", "Pt", "Pt", "Pt", "Pt", "Pt", "Pt", "Pt", "Pt", "Pt", "Pt", "Pt", "Pt", "Pt", "Pt", "Pt", "Pt"], "positions_angstrom": [[-2.486, -3.877, 5.5], [-2.486, -8.962, 5.5], [-6.895, -1.652, 5.522], [-6.895, -6.737, 5.522], [-2.376, -1.245, 5.686], [-2.376, -6.33, 5.686], [-4.077, -5.068, 5.941], [-4.077, -10.152, 5.941], [-0.707, -5.159, 5.969], [-0.707, -0.075, 5.969], [-5.995, -4.239, 6.035], [-5.995, -9.323, 6.035], [-4.48, -1.805, 6.818], [-4.48, -6.889, 6.818], [-2.503, -2.55, 7.251], [-2.503, -7.635, 7.251], [-6.332, -2.519, 7.267], [-6.332, -7.603, 7.267], [-0.806, -3.813, 7.598], [-0.806, -8.898, 7.598], [-3.681, -4.342, 7.717], [-3.681, -9.427, 7.717], [-0.748, -1.252, 7.718], [-0.748, -6.336, 7.718], [-5.965, -3.821, 9.092], [-5.965, -8.905, 9.092], [-3.103, -1.83, 9.13], [-3.103, -6.914, 9.13], [-5.863, -1.271, 9.201], [-5.863, -6.356, 9.201], [-0.378, -5.062, 9.422], [-0.378, -10.147, 9.422], [-4.197, -5.102, 9.591], [-4.197, -0.018, 9.591], [-2.206, -4.374, 10.001], [-2.206, -9.458, 10.001], [-0.689, -1.809, 10.499], [-0.701, -6.903, 10.474], [-6.022, -2.547, 10.906], [-6.038, -7.62, 10.907], [-2.5, -2.552, 11.07], [-2.521, -7.632, 11.062], [-4.365, -3.829, 11.266], [-4.383, -8.908, 11.238], [-7.125, -4.346, 11.346], [-7.134, -9.414, 11.329], [-4.207, -1.291, 11.36], [-4.241, -6.366, 11.375], [-2.213, -3.824, 12.776], [-2.293, -8.918, 12.78], [-6.503, -1.808, 12.78], [-6.591, -6.862, 12.788], [-2.014, -1.304, 12.925], [-2.065, -6.388, 12.875], [-3.879, -5.11, 13.104], [-3.91, -10.216, 13.093], [-0.411, -5.086, 13.179], [-0.369, -0.03, 13.142], [-5.682, -4.424, 13.714], [-5.685, -9.435, 13.648], [-4.156, -1.868, 14.172], [-4.218, -6.897, 14.219], [-2.199, -2.547, 14.653], [-2.269, -7.699, 14.593], [-6.015, -2.605, 14.655], [-6.102, -7.677, 14.618], [-0.51, -3.727, 14.725], [-0.565, -8.839, 14.608], [-3.134, -4.374, 15.015], [-3.332, -9.525, 15.028], [-0.25, -1.22, 15.038], [-0.54, -6.393, 15.028], [-2.999, -4.487, 17.073], [-7.574, -3.542, 17.218], [-4.899, -2.55, 17.22], [-3.546, -7.196, 17.212], [-0.886, -6.242, 17.1], [-5.562, -5.361, 17.216], [-4.174, -9.877, 16.915], [-1.521, -9.004, 17.358], [-6.171, -8.079, 17.293], [-2.287, -11.813, 17.274], [-6.932, -10.902, 17.015], [-4.4, -4.177, 19.484], [-1.784, -3.27, 19.488], [-6.443, -2.373, 19.489], [-5.062, -6.941, 19.555], [-2.385, -6.014, 19.406], [-7.082, -5.118, 19.496], [-5.748, -9.858, 19.27], [-3.14, -8.831, 19.514], [-7.718, -7.889, 19.558], [-3.77, -11.591, 19.526], [-1.087, -10.663, 19.524], [-5.973, -3.912, 21.748], [-3.316, -2.987, 21.748], [-0.658, -2.063, 21.748], [-6.638, -6.685, 21.748], [-3.98, -5.76, 21.748], [-1.323, -4.836, 21.748], [-7.302, -9.458, 21.748], [-4.644, -8.534, 21.748], [-1.987, -7.609, 21.748], [-5.309, -11.307, 21.748], [-2.652, -10.383, 21.748], [-2.873, -4.528, 24.014], [-7.523, -3.604, 24.014], [-4.866, -2.679, 24.014], [-3.537, -7.301, 24.014], [-0.88, -6.377, 24.014], [-5.53, -5.452, 24.014], [-4.202, -10.074, 24.014], [-1.544, -9.15, 24.014], [-6.195, -8.226, 24.014], [-2.209, -11.923, 24.014], [-6.859, -10.999, 24.014]]}, "structure_relaxed_by_DFT": {"cell_angstrom": [[-7.308, 0.0, 0.0], [0.0, -10.169, 0.0], [0.0, 0.0, 29.514]], "elements": ["O", "O", "O", "O", "O", "O", "Zr", "Zr", "Zr", "Zr", "O", "O", "O", "O", "Zr", "Zr", "Zr", "Zr", "O", "O", "O", "O", "O", "O", "O", "O", "O", "O", "O", "O", "Zr", "Zr", "Zr", "Zr", "O", "O", "O", "O", "Zr", "Zr", "Zr", "Zr", "O", "O", "O", "O", "O", "O", "O", "O", "O", "O", "O", "O", "Zr", "Zr", "Zr", "Zr", "O", "O", "O", "O", "Zr", "Zr", "Zr", "Zr", "O", "O", "O", "O", "O", "O", "Pt", "Pt", "Pt", "Pt", "Pt", "Pt", "Pt", "Pt", "Pt", "Pt", "Pt", "Pt", "Pt", "Pt", "Pt", "Pt", "Pt", "Pt", "Pt", "Pt", "Pt", "Pt", "Pt", "Pt", "Pt", "Pt", "Pt", "Pt", "Pt", "Pt", "Pt", "Pt", "Pt", "Pt", "Pt", "Pt", "Pt", "Pt", "Pt", "Pt", "Pt", "Pt", "Pt", "Pt"], "positions_angstrom": [[-2.486, -3.877, 5.5], [-2.486, -8.962, 5.5], [-6.895, -1.652, 5.522], [-6.895, -6.737, 5.522], [-2.376, -1.245, 5.686], [-2.376, -6.33, 5.686], [-4.077, -5.068, 5.941], [-4.077, -10.152, 5.941], [-0.707, -5.159, 5.969], [-0.707, -0.075, 5.969], [-5.995, -4.239, 6.035], [-5.995, -9.323, 6.035], [-4.48, -1.805, 6.818], [-4.48, -6.889, 6.818], [-2.503, -2.55, 7.251], [-2.503, -7.635, 7.251], [-6.332, -2.519, 7.267], [-6.332, -7.603, 7.267], [-0.806, -3.813, 7.598], [-0.806, -8.898, 7.598], [-3.681, -4.342, 7.717], [-3.681, -9.427, 7.717], [-0.748, -1.252, 7.718], [-0.748, -6.336, 7.718], [-5.965, -3.821, 9.092], [-5.965, -8.905, 9.092], [-3.103, -1.83, 9.13], [-3.103, -6.914, 9.13], [-5.863, -1.271, 9.201], [-5.863, -6.356, 9.201], [-0.378, -5.062, 9.422], [-0.378, -10.147, 9.422], [-4.197, -5.102, 9.591], [-4.197, -0.018, 9.591], [-2.206, -4.374, 10.001], [-2.206, -9.458, 10.001], [-0.686, -1.818, 10.482], [-0.7, -6.91, 10.457], [-6.022, -2.551, 10.896], [-6.038, -7.618, 10.896], [-2.499, -2.544, 11.057], [-2.517, -7.625, 11.054], [-4.359, -3.824, 11.268], [-4.385, -8.905, 11.238], [-7.115, -4.355, 11.342], [-7.132, -9.414, 11.325], [-4.211, -1.287, 11.353], [-4.239, -6.36, 11.37], [-2.179, -3.814, 12.762], [-2.284, -8.916, 12.763], [-6.508, -1.808, 12.763], [-6.593, -6.857, 12.767], [-2.013, -1.294, 12.89], [-2.057, -6.381, 12.852], [-3.87, -5.099, 13.093], [-3.912, -10.207, 13.073], [-0.401, -5.082, 13.184], [-0.371, -0.023, 13.139], [-5.676, -4.42, 13.722], [-5.689, -9.443, 13.654], [-4.146, -1.876, 14.134], [-4.213, -6.9, 14.183], [-2.192, -2.536, 14.606], [-2.268, -7.693, 14.564], [-6.006, -2.58, 14.635], [-6.099, -7.665, 14.594], [-0.495, -3.731, 14.762], [-0.571, -8.842, 14.62], [-3.1, -4.386, 14.974], [-3.329, -9.529, 14.999], [-0.267, -1.225, 15.001], [-0.54, -6.388, 14.991], [-2.958, -4.51, 17.024], [-7.54, -3.594, 17.094], [-4.871, -2.616, 17.168], [-3.503, -7.232, 17.15], [-0.857, -6.299, 17.074], [-5.517, -5.411, 17.178], [-4.115, -9.938, 16.916], [-1.477, -9.049, 17.246], [-6.118, -8.127, 17.221], [-2.249, -11.859, 17.221], [-6.876, -10.911, 16.999], [-4.403, -4.196, 19.41], [-1.781, -3.301, 19.381], [-6.457, -2.391, 19.38], [-5.058, -6.97, 19.456], [-2.392, -6.029, 19.343], [-7.082, -5.135, 19.409], [-5.756, -9.849, 19.254], [-3.12, -8.853, 19.418], [-7.724, -7.893, 19.446], [-3.778, -11.593, 19.414], [-1.09, -10.683, 19.427], [-5.995, -3.927, 21.631], [-3.337, -3.002, 21.631], [-0.68, -2.078, 21.631], [-6.659, -6.7, 21.631], [-4.002, -5.776, 21.631], [-1.344, -4.851, 21.631], [-7.323, -9.473, 21.631], [-4.666, -8.549, 21.631], [-2.009, -7.624, 21.631], [-5.33, -11.322, 21.631], [-2.673, -10.398, 21.631], [-2.894, -4.543, 23.897], [-7.545, -3.618, 23.897], [-4.887, -2.694, 23.897], [-3.559, -7.316, 23.897], [-0.901, -6.392, 23.897], [-5.552, -5.467, 23.897], [-4.223, -10.09, 23.897], [-1.566, -9.165, 23.897], [-6.216, -8.241, 23.897], [-2.23, -11.938, 23.897], [-6.88, -11.014, 23.897]]}, "run_times": ["search of a film's placings with PET-MAD (116 atoms): 123 s on 16 vCPUs (AMD EPYC).", "r²SCAN+rVV10 relaxation of a slab, 5 runs (44 to 116 atoms): 67 to 560 s each on 16 vCPUs (AMD EPYC, Intel Xeon).", "r²SCAN+rVV10 levels of a slab (116 atoms): 144 s on 16 vCPUs (Intel Xeon)."]}